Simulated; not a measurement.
{"formula": "RbGeBr3", "space_group": "R3m", "property": "band gap", "method": {"name": "HSE06, without phonons or spin–orbit coupling, but for the values that name the coupling", "program": "dft", "known_error": "In our tests on 31 oxides and halides of Zn, Cd, Ga, In, Ge, Sn or Sb, HSE06's gap was nearly always narrower than the measured one, by 0.55 eV on average."}, "notes": ["If this is a halide perovskite, its gap with the coupling is far too narrow: in our tests by 0.5 eV with germanium, and in static cubic cells by 1.1 to 2.1 with tin and 1.5 with lead.", "Coordinates of k are in the reciprocal axes of the conventional cell."], "caution": "The crystal's structure or ground state is in some doubt; see the notes after the results.", "values": {"band_gap_eV": 1.26, "gap_type": "direct", "valence_top_at": "zone-boundary point k = (0, 0, 1.5)", "conduction_bottom_at": "zone-boundary point k = (0, 0, 1.5)", "least_direct_gap_eV": 1.26, "band_gap_with_spin_orbit_eV": 1.2}, "measured": ["Measured on RbGeBr3 (perovskite): band gap 2.74 eV."], "structure": {"cell": {"a": 7.724, "c": 9.771}, "sites": [["Rb", "3a", 0, 0, 0], ["Ge", "3a", 0, 0, 0.4864], ["Br", "9b", 0.1628, 0.8372, 0.3494]], "relaxed_in": "r²SCAN+rVV10", "starting_structure": "a calculated one from the Materials Cloud three-dimensional crystals database, as copied in the data set Massive Atomic Diversity"}, "ground_state": {"method": "r²SCAN+rVV10", "program": "dft", "energy_above_hull_meV_per_atom": 20, "band_gap_eV": 0.94, "magnetic_order": "none"}, "notes_on_the_results": {"notes": ["The gap with spin–orbit coupling is HSE06's, less the 0.06 eV that the coupling takes from the gap in r²SCAN on this structure.", "The remaining notes are on the crystal's structure and ground state.", "The crystal lies 20 meV per atom above another structure of this formula, one built by analogy with a form of RbGeI₃, in space group P2_12_12_1.", "Another structure of this formula, a measured one (COD 1541040) in space group Pna2_1, lies 16 meV per atom below the crystal."]}, "run_times": {"this_property": ["HSE06 single point with band energies (5 atoms, 108 k-points, bands at 1 k-point): 16 s on 16 vCPUs (AMD EPYC).", "r²SCAN single point, 2 runs (5 atoms): 6 s (54 k-points) and 14 s (256 k-points) on 4 vCPUs.", "r²SCAN single point with band energies, 2 runs (5 atoms, 128 k-points): 7 s (bands at 3 k-points) and 15 s (bands at 100 k-points) on 4 vCPUs (AMD EPYC).", "r²SCAN+SOC single point with band energies (5 atoms, 108 k-points, with a search for the band edges over many further k-points): 12 s on 16 vCPUs (AMD EPYC).", "Together these used 10 vCPU-minutes.", "Of these, the runs added for a study of the band edges with spin–orbit coupling (methods run: r²SCAN, r²SCAN+SOC) used 6.0 vCPU-minutes.", "A calculation may also rest on runs that weren't added for it."]}}